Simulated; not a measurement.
{"formula": "HfCo3Si2", "space_group": "P6/mmm", "property": "orbital make-up of the electronic states", "method": {"name": "r²SCAN, with Löwdin's projections of the states", "program": "our DFT code", "known_error": "In our tests on 61 crystals, our DFT code and VASP agreed within 0.05 eV on a centre and 1 point on a share nine times in ten, but another choice of orbitals often changes a share by 10 to 60% of itself, and typically moves a centre by 0.1 eV, or by 0.3 for an early metal's d and 0.7 for a metal's p."}, "notes": ["Our DFT code projects the states on free atoms' orbitals, made orthogonal by Löwdin's method, and our own script averages over energy, so counts and shares are approximate.", "A shell's centre is the mean energy of the middle 80% of its filled states, over all its element's atoms, and its marks are the means around their 10% and 90% points. Its count includes its share of the bonds, so a formally empty shell has one too.", "Energies are from the Fermi level, and states are counted down to −12 eV, or −17 for Hf 5d and Si 3p. A shell may have gaps between its marks, so its centre is a mean and needn't be a level. Weight in a distant band can pull a mark far out, and the centre too.", "Densities of states are of both spins, and are converged to about 5%, except beside narrow peaks and in dips. Those at the Fermi level are averaged over about 0.1 eV, so beside a steep edge they take in its tail.", "The rest of the states lies in shells that aren't named, such as most elements' outer s, or in no orbital, as between the atoms. Most metals' empty p shells aren't projected on, so their neighbours' counts and shares take in part of that weight.", "These states are calculated without spin–orbit coupling, which would split Hf 5d.", "The remaining notes are on the crystal's structure and ground state.", "r²SCAN puts the magnetic metals Cr, Fe and Co too low in energy beside many of their compounds, so one that has been made can seem unstable, most of all where that element is among its competing phases."], "structure": {"cell": {"a": 4.938, "c": 3.527}, "sites": [["Hf", "1a", 0, 0, 0], ["Co", "3g", 0.5, 0, 0.5], ["Si", "2c", "1/3", "2/3", 0]], "relaxed_in": "r²SCAN", "starting_structure": "a calculated one from the Alexandria database"}, "values": {"filled_shells": {"Hf 5d": {"electrons_per_atom": 3.1, "centre_eV": -3.04, "lower_mark_eV": -7.6, "upper_mark_eV": -1.1}, "Co 3d": {"electrons_per_atom": 8.0, "centre_eV": -2.17, "lower_mark_eV": -4.4, "upper_mark_eV": -0.7}, "Si 3p": {"electrons_per_atom": 3.0, "centre_eV": -4.73, "lower_mark_eV": -8.0, "upper_mark_eV": -1.8}}, "states_at_the_fermi_level_per_eV_per_atom": 0.42, "mean_states_per_eV_per_atom_in_ranges_from_the_fermi_level": {"−1.5 to 0 eV": 1.09, "−0.3 to 0 eV": 0.47, "0 to 0.3 eV": 0.39, "0 to 1.5 eV": 0.63}, "shares_at_the_fermi_level_percent": {"Co 3d": 62, "Si 3p": 15, "Hf 5d": 12, "the rest": 12}, "states_at_the_fermi_level_per_eV_per_atom_of_its_element": {"Hf 5d": 0.29, "Co 3d": 0.52, "Si 3p": 0.19}}, "ground_state": {"method": "r²SCAN", "program": "our DFT code", "energy_above_hull_meV_per_atom": 42, "magnetic_order": "none"}, "notes_on_the_results": {"notes": ["Within 1.5 eV of the Fermi level the density of states, per eV and atom and averaged over about 0.1 eV, is highest (1.59) at −1.15 eV. Within 1.5 eV of the Fermi level it is lowest (0.37) at +1.40 eV."]}, "run_times": {"this_property": ["Our DFT code, r²SCAN single point with density of states (6 atoms, 640 k-points, 4,275-point k-mesh for the density of states): 27 s on 4 vCPUs (Intel Xeon)."]}}